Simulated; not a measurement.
{"formula": "ScRu6P4", "space_group": "P-6m2", "property": "electron–phonon coupling and superconductivity", "method": {"name": "Harmonic phonons and their coupling to the electrons by linear response in r²SCAN, without spin–orbit coupling, and then the isotropic Eliashberg equations, with an assumed μ* of 0.13, the conventional value (arXiv:cond-mat/9604124), which we take at the phonons' root mean square energy", "program": "dft", "known_error": "In our tests on 39 superconductors it gave 0.3 to 5.5 times the measured transition temperature, and typically 1.3 times, on 20 its λ was typically 1.5 times the value inferred from experiment, and a few metals that hardly superconduct, or don't, got transitions of up to 12 K."}, "notes": ["The mesh of phonons stands for a supercell 14 Å wide. The electrons' smearing of 0.4 eV, with which the phonons were calculated, can hide a weak charge-density wave. For the sums over the Fermi surface, the phonons and their coupling were interpolated onto a much denser mesh.", "Our own script gets the gap at 0 K, which is Δ and not 2Δ, from the isotropic transition by Mitrović's fit, the coherence length from that gap, and the penetration depth from λ and the plasma energy, as means over directions for a crystal without defects."], "caution": "Some of these results are doubtful; see the notes after them.", "structure": {"cell": {"a": 6.89, "c": 3.648}, "sites": [["Sc", "1a", 0, 0, 0], ["Ru", "3j", 0.5359, 0.4641, 0], ["Ru", "3k", 0.1968, 0.8032, 0.5], ["P", "1c", "1/3", "2/3", 0], ["P", "3k", 0.8141, 0.1859, 0.5]], "relaxed_in": "r²SCAN", "starting_structure": "a calculated one from the Materials Project"}, "values": {"electron_phonon_coupling_lambda": 0.45, "lambda_by_the_element_that_moves": {"Sc": 0.05, "Ru": 0.31, "P": 0.09}, "three_lowest_branches_share_of_lambda_percent": 28, "most_strongly_coupled_share_of_the_zone_that_gives_half_of_lambda_percent": 43, "superconducting_temperature_K": 0.8, "superconducting_temperature_at_other_mu_star_K": {"0.10": 1.6, "0.16": 0.34}, "superconducting_temperature_anisotropic_K": 1.2, "superconducting_temperature_by_mcmillans_formula_K": 0.95, "superconducting_temperature_by_allen_and_dynes_formula_K": 0.97, "superconducting_gap_meV": 0.12, "gap_spread_percent": 43, "london_penetration_depth_nm": 77, "coherence_length_nm": 410, "sommerfeld_coefficient_with_phonon_enhancement_mJ_per_K2_per_mol_of_formula_units": 15, "states_of_both_spins_at_fermi_level_per_eV_per_atom": 0.41, "plasma_energy_eV": 3.1, "root_mean_square_fermi_speed_1e6_m_per_s": 0.35, "coupling_weighted_logarithmic_mean_phonon_energy_meV": 20, "coupling_weighted_root_mean_square_phonon_energy_meV": 26, "lambda_times_mean_square_phonon_energy_meV2": 300, "phonon_energy_below_which_half_of_lambda_lies_meV": 21, "highest_phonon_energy_meV": 56}, "ground_state": {"method": "r²SCAN", "program": "dft", "energy_above_hull_meV_per_atom": 0, "magnetic_order": "none"}, "notes_on_the_results": {"notes": ["The density of states is averaged over much less than 0.1 eV, and a mean over that range differs from it.", "The anisotropic transition temperature is from equations that let the gap vary over the Fermi surface, and follow the density of states away from the Fermi level. At a quarter of that temperature, the middle 90% of the states at the Fermi level have gaps of 0.15 to 0.23 meV, a spread of 43% of their mean.", "With an eighth of the points on the mesh for the Fermi surface, λ comes out 4% lower, and the transition 0.2 K lower. The full mesh's density of states is within 3% of the converged one. The phonons' own mesh wasn't refined."]}, "run_times": {"this_property": ["r²SCAN single point, 2 runs (11 atoms): 6 s (112 k-points) and 22 s (686 k-points) on 4 vCPUs (AMD EPYC).", "r²SCAN relaxation (11 atoms, 360 k-points, 3 steps): 7 s on 16 vCPUs (AMD EPYC).", "r²SCAN DFPT electron–phonon coupling with its ground state, Boltzmann resistivity and Eliashberg equations (11 atoms, 128 k-points, 16-point q-mesh, 3,456-point fine k- and q-mesh): 8.4 min on 60 vCPUs (Intel Xeon).", "Together these used 8.5 vCPU-hours."]}}